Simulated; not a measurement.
{"series": "on several surfaces: first AlEt₃ monomer binds at X–H and loses Et as C₂H₆; and in this step the radical NH₂ takes a hydrogen from the grafted group's Et", "what_changes": "the surface", "about": "These values are gathered from the members' own records, and the series may have further members that aren't given here. A pair of members is compared in the methods that have both. The methods disagree on it if two put it in opposite orders, each by more than any stated margin, and it's otherwise too close to tell if one is within that margin. Signs are counted likewise. A percentage is null where the mean size is within the margin. Agreement between methods doesn't show that they're right.", "quantities": [{"quantity": "the barrier from the lowest earlier minimum on the surface to the saddle, in eV", "methods_and_checks": ["Plane-wave PAW DFT on slabs in VASP 6.6.1, with no zero-point terms. A learned potential proposed the structures, r²SCAN+rVV10 converged them, and any other method is a single point on those. This sort of step hasn't been checked against measurements. Where 17 of our saddles' energies from the gas were set against experiments, mostly for small molecules on silicon and metals, r²SCAN+rVV10 was off by 0.38 eV on average (70% of their mean size), and too low in 16. On the same structures the error was 0.30 eV (55%) in rev-vdW-DF2, 0.28 eV (51%) in RPBE. These checks, and any counts of repeated searches, are from calculations in our DFT code, another code. On our DFT code's structures for 81 cases, VASP's barriers and energies differed from that code's by a mean 0.016 eV in r²SCAN+rVV10 (1.4% of their mean size), by 0.009 eV or less in HSE06-D3(BJ) and RPBE (under 1%), and by 0.031 eV in rev-vdW-DF2 (3%). In the 38 quickest of 64 cases that were repeated whole, r²SCAN+rVV10's values differed by a median 0.013 eV (1%). But three of those searches ended with another path or site, and had values up to fourfold, or 1.5 eV, apart. RPBE has no dispersion term, so can put a state that dispersion binds, as it does a large adsorbed molecule, far too high. The methods' agreement is therefore also counted without it."], "members": [{"member": "AlN(10-10), with one NH₂ on each top Al and one H on each top N", "note": "Its radical was aimed by rule, with no wider search.", "r²SCAN+rVV10": 0.31, "HSE06-D3(BJ)": 0.35, "rev-vdW-DF2": 0.15, "RPBE": 0.02}, {"member": "α-cristobalite SiO₂(101) with 4.9 single silanols per nm²", "note": "Its own record lists a doubt. Its radical was aimed by rule, with no wider search. It takes a hydrogen bond from an OH at the path's start and at its top saddle.", "r²SCAN+rVV10": 0.22, "HSE06-D3(BJ)": 0.33, "rev-vdW-DF2": 0.04, "RPBE": 0.16}], "agreement": {"margin": 0.03, "all methods but RPBE": {"on_each_member's_sign": {"agree": 2, "disagree": 0}, "on_each_pair's_order": {"agree": 0, "disagree": 0, "too_close_to_tell": 1}}, "all methods": {"on_each_member's_sign": {"agree": 1, "disagree": 0, "too_close_to_tell": 1}, "on_each_pair's_order": {"agree": 0, "disagree": 1}}, "HSE06-D3(BJ) against r²SCAN+rVV10": {"on_each_member's_sign": {"agree": 2, "disagree": 0}, "on_each_pair's_order": {"agree": 0, "disagree": 0, "too_close_to_tell": 1}, "mean_difference": 0.075, "mean_absolute_difference_as_percent_of_the_mean_size": 28.3, "mean_absolute_difference_in_changes_between_members_as_percent_of_their_mean_size": 77.8}, "rev-vdW-DF2 against r²SCAN+rVV10": {"on_each_member's_sign": {"agree": 2, "disagree": 0}, "on_each_pair's_order": {"agree": 1, "disagree": 0}, "mean_difference": -0.17, "mean_absolute_difference_as_percent_of_the_mean_size": 64.2, "mean_absolute_difference_in_changes_between_members_as_percent_of_their_mean_size": 22.2}, "RPBE against r²SCAN+rVV10": {"on_each_member's_sign": {"agree": 1, "disagree": 0, "too_close_to_tell": 1}, "on_each_pair's_order": {"agree": 0, "disagree": 1}, "mean_difference": -0.175, "mean_absolute_difference_as_percent_of_the_mean_size": 66.0, "mean_absolute_difference_in_changes_between_members_as_percent_of_their_mean_size": 255.6}}}, {"quantity": "the largest rise on the whole way from the reactants to the products, any desorption included, in eV", "methods_and_checks": ["Plane-wave PAW DFT on slabs in VASP 6.6.1, with no zero-point terms. A learned potential proposed the structures, r²SCAN+rVV10 converged them, and any other method is a single point on those. This sort of step hasn't been checked against measurements. Where 17 of our saddles' energies from the gas were set against experiments, mostly for small molecules on silicon and metals, r²SCAN+rVV10 was off by 0.38 eV on average (70% of their mean size), and too low in 16. On the same structures the error was 0.30 eV (55%) in rev-vdW-DF2, 0.28 eV (51%) in RPBE. These checks, and any counts of repeated searches, are from calculations in our DFT code, another code. On our DFT code's structures for 81 cases, VASP's barriers and energies differed from that code's by a mean 0.016 eV in r²SCAN+rVV10 (1.4% of their mean size), by 0.009 eV or less in HSE06-D3(BJ) and RPBE (under 1%), and by 0.031 eV in rev-vdW-DF2 (3%). In the 38 quickest of 64 cases that were repeated whole, r²SCAN+rVV10's values differed by a median 0.013 eV (1%). But three of those searches ended with another path or site, and had values up to fourfold, or 1.5 eV, apart. RPBE has no dispersion term, so can put a state that dispersion binds, as it does a large adsorbed molecule, far too high. The methods' agreement is therefore also counted without it."], "members": [{"member": "AlN(10-10), with one NH₂ on each top Al and one H on each top N", "note": "Its radical was aimed by rule, with no wider search.", "r²SCAN+rVV10": 0.44, "HSE06-D3(BJ)": 0.44, "rev-vdW-DF2": 0.4, "RPBE": 0.05}, {"member": "α-cristobalite SiO₂(101) with 4.9 single silanols per nm²", "note": "Its own record lists a doubt. Its radical was aimed by rule, with no wider search. It takes a hydrogen bond from an OH at the path's start and at its top saddle.", "r²SCAN+rVV10": 0.75, "HSE06-D3(BJ)": 0.74, "rev-vdW-DF2": 0.76, "RPBE": 0.46}], "agreement": {"margin": 0.03, "all methods but RPBE": {"on_each_member's_sign": {"agree": 2, "disagree": 0}, "on_each_pair's_order": {"agree": 1, "disagree": 0}}, "all methods": {"on_each_member's_sign": {"agree": 2, "disagree": 0}, "on_each_pair's_order": {"agree": 1, "disagree": 0}}, "HSE06-D3(BJ) against r²SCAN+rVV10": {"on_each_member's_sign": {"agree": 2, "disagree": 0}, "on_each_pair's_order": {"agree": 1, "disagree": 0}, "mean_difference": -0.005, "mean_absolute_difference_as_percent_of_the_mean_size": 0.8, "mean_absolute_difference_in_changes_between_members_as_percent_of_their_mean_size": 3.2}, "rev-vdW-DF2 against r²SCAN+rVV10": {"on_each_member's_sign": {"agree": 2, "disagree": 0}, "on_each_pair's_order": {"agree": 1, "disagree": 0}, "mean_difference": -0.015, "mean_absolute_difference_as_percent_of_the_mean_size": 4.2, "mean_absolute_difference_in_changes_between_members_as_percent_of_their_mean_size": 16.1}, "RPBE against r²SCAN+rVV10": {"on_each_member's_sign": {"agree": 2, "disagree": 0}, "on_each_pair's_order": {"agree": 1, "disagree": 0}, "mean_difference": -0.34, "mean_absolute_difference_as_percent_of_the_mean_size": 57.1, "mean_absolute_difference_in_changes_between_members_as_percent_of_their_mean_size": 32.3}}}, {"quantity": "the saddle's energy from the gas, in eV", "methods_and_checks": ["Plane-wave PAW DFT on slabs in VASP 6.6.1, with no zero-point terms. A learned potential proposed the structures, r²SCAN+rVV10 converged them, and any other method is a single point on those. This sort of step hasn't been checked against measurements. Where 17 of our saddles' energies from the gas were set against experiments, mostly for small molecules on silicon and metals, r²SCAN+rVV10 was off by 0.38 eV on average (70% of their mean size), and too low in 16. On the same structures the error was 0.30 eV (55%) in rev-vdW-DF2, 0.28 eV (51%) in RPBE. These checks, and any counts of repeated searches, are from calculations in our DFT code, another code. On our DFT code's structures for 81 cases, VASP's barriers and energies differed from that code's by a mean 0.016 eV in r²SCAN+rVV10 (1.4% of their mean size), by 0.009 eV or less in HSE06-D3(BJ) and RPBE (under 1%), and by 0.031 eV in rev-vdW-DF2 (3%). In the 38 quickest of 64 cases that were repeated whole, r²SCAN+rVV10's values differed by a median 0.013 eV (1%). But three of those searches ended with another path or site, and had values up to fourfold, or 1.5 eV, apart. RPBE has no dispersion term, so can put a state that dispersion binds, as it does a large adsorbed molecule, far too high. The methods' agreement is therefore also counted without it."], "members": [{"member": "AlN(10-10), with one NH₂ on each top Al and one H on each top N", "note": "Its radical was aimed by rule, with no wider search.", "r²SCAN+rVV10": -0.1, "HSE06-D3(BJ)": -0.02, "rev-vdW-DF2": -0.27, "RPBE": 0.05}, {"member": "α-cristobalite SiO₂(101) with 4.9 single silanols per nm²", "note": "Its own record lists a doubt. Its radical was aimed by rule, with no wider search. It takes a hydrogen bond from an OH at the path's start and at its top saddle.", "r²SCAN+rVV10": -0.37, "HSE06-D3(BJ)": -0.25, "rev-vdW-DF2": -0.53, "RPBE": -0.16}], "agreement": {"margin": 0.03, "all methods but RPBE": {"on_each_member's_sign": {"agree": 1, "disagree": 0, "too_close_to_tell": 1}, "on_each_pair's_order": {"agree": 1, "disagree": 0}}, "all methods": {"on_each_member's_sign": {"agree": 1, "disagree": 1}, "on_each_pair's_order": {"agree": 1, "disagree": 0}}, "HSE06-D3(BJ) against r²SCAN+rVV10": {"on_each_member's_sign": {"agree": 1, "disagree": 0, "too_close_to_tell": 1}, "on_each_pair's_order": {"agree": 1, "disagree": 0}, "mean_difference": 0.1, "mean_absolute_difference_as_percent_of_the_mean_size": 42.6, "mean_absolute_difference_in_changes_between_members_as_percent_of_their_mean_size": 14.8}, "rev-vdW-DF2 against r²SCAN+rVV10": {"on_each_member's_sign": {"agree": 2, "disagree": 0}, "on_each_pair's_order": {"agree": 1, "disagree": 0}, "mean_difference": -0.165, "mean_absolute_difference_as_percent_of_the_mean_size": 70.2, "mean_absolute_difference_in_changes_between_members_as_percent_of_their_mean_size": 3.7}, "RPBE against r²SCAN+rVV10": {"on_each_member's_sign": {"agree": 1, "disagree": 1}, "on_each_pair's_order": {"agree": 1, "disagree": 0}, "mean_difference": 0.18, "mean_absolute_difference_as_percent_of_the_mean_size": 76.6, "mean_absolute_difference_in_changes_between_members_as_percent_of_their_mean_size": 22.2}}}, {"quantity": "the adsorption energy, in eV", "methods_and_checks": ["Plane-wave PAW DFT on slabs in VASP 6.6.1, with no zero-point terms. A learned potential proposed the structures, r²SCAN+rVV10 converged them, and any other method is a single point on those. This sort of step hasn't been checked against measurements. Where 17 of our saddles' energies from the gas were set against experiments, mostly for small molecules on silicon and metals, r²SCAN+rVV10 was off by 0.38 eV on average (70% of their mean size), and too low in 16. On the same structures the error was 0.30 eV (55%) in rev-vdW-DF2, 0.28 eV (51%) in RPBE. These checks, and any counts of repeated searches, are from calculations in our DFT code, another code. On our DFT code's structures for 81 cases, VASP's barriers and energies differed from that code's by a mean 0.016 eV in r²SCAN+rVV10 (1.4% of their mean size), by 0.009 eV or less in HSE06-D3(BJ) and RPBE (under 1%), and by 0.031 eV in rev-vdW-DF2 (3%). In the 38 quickest of 64 cases that were repeated whole, r²SCAN+rVV10's values differed by a median 0.013 eV (1%). But three of those searches ended with another path or site, and had values up to fourfold, or 1.5 eV, apart. RPBE has no dispersion term, so can put a state that dispersion binds, as it does a large adsorbed molecule, far too high. The methods' agreement is therefore also counted without it."], "members": [{"member": "AlN(10-10), with one NH₂ on each top Al and one H on each top N", "note": "Its radical was aimed by rule, with no wider search.", "r²SCAN+rVV10": -0.41, "HSE06-D3(BJ)": -0.36, "rev-vdW-DF2": -0.42, "RPBE": 0.03}, {"member": "α-cristobalite SiO₂(101) with 4.9 single silanols per nm²", "note": "Its own record lists a doubt. Its radical was aimed by rule, with no wider search. It takes a hydrogen bond from an OH at the path's start and at its top saddle.", "r²SCAN+rVV10": -0.59, "HSE06-D3(BJ)": -0.58, "rev-vdW-DF2": -0.57, "RPBE": -0.32}], "agreement": {"margin": 0.03, "all methods but RPBE": {"on_each_member's_sign": {"agree": 2, "disagree": 0}, "on_each_pair's_order": {"agree": 1, "disagree": 0}}, "all methods": {"on_each_member's_sign": {"agree": 1, "disagree": 0, "too_close_to_tell": 1}, "on_each_pair's_order": {"agree": 1, "disagree": 0}}, "HSE06-D3(BJ) against r²SCAN+rVV10": {"on_each_member's_sign": {"agree": 2, "disagree": 0}, "on_each_pair's_order": {"agree": 1, "disagree": 0}, "mean_difference": 0.03, "mean_absolute_difference_as_percent_of_the_mean_size": 6.0, "mean_absolute_difference_in_changes_between_members_as_percent_of_their_mean_size": 22.2}, "rev-vdW-DF2 against r²SCAN+rVV10": {"on_each_member's_sign": {"agree": 2, "disagree": 0}, "on_each_pair's_order": {"agree": 1, "disagree": 0}, "mean_difference": 0.005, "mean_absolute_difference_as_percent_of_the_mean_size": 3.0, "mean_absolute_difference_in_changes_between_members_as_percent_of_their_mean_size": 16.7}, "RPBE against r²SCAN+rVV10": {"on_each_member's_sign": {"agree": 1, "disagree": 0, "too_close_to_tell": 1}, "on_each_pair's_order": {"agree": 1, "disagree": 0}, "mean_difference": 0.355, "mean_absolute_difference_as_percent_of_the_mean_size": 71.0, "mean_absolute_difference_in_changes_between_members_as_percent_of_their_mean_size": 94.4}}}, {"quantity": "the reaction energy, in eV", "methods_and_checks": ["Plane-wave PAW DFT on slabs in VASP 6.6.1, with no zero-point terms. A learned potential proposed the structures, r²SCAN+rVV10 converged them, and any other method is a single point on those. This sort of step hasn't been checked against measurements. Where 17 of our saddles' energies from the gas were set against experiments, mostly for small molecules on silicon and metals, r²SCAN+rVV10 was off by 0.38 eV on average (70% of their mean size), and too low in 16. On the same structures the error was 0.30 eV (55%) in rev-vdW-DF2, 0.28 eV (51%) in RPBE. These checks, and any counts of repeated searches, are from calculations in our DFT code, another code. On our DFT code's structures for 81 cases, VASP's barriers and energies differed from that code's by a mean 0.016 eV in r²SCAN+rVV10 (1.4% of their mean size), by 0.009 eV or less in HSE06-D3(BJ) and RPBE (under 1%), and by 0.031 eV in rev-vdW-DF2 (3%). In the 38 quickest of 64 cases that were repeated whole, r²SCAN+rVV10's values differed by a median 0.013 eV (1%). But three of those searches ended with another path or site, and had values up to fourfold, or 1.5 eV, apart. RPBE has no dispersion term, so can put a state that dispersion binds, as it does a large adsorbed molecule, far too high. The methods' agreement is therefore also counted without it."], "members": [{"member": "AlN(10-10), with one NH₂ on each top Al and one H on each top N", "note": "Its radical was aimed by rule, with no wider search.", "r²SCAN+rVV10": -0.66, "HSE06-D3(BJ)": -0.65, "rev-vdW-DF2": -0.73, "RPBE": -0.68}, {"member": "α-cristobalite SiO₂(101) with 4.9 single silanols per nm²", "note": "Its own record lists a doubt. Its radical was aimed by rule, with no wider search. It takes a hydrogen bond from an OH at the path's start and at its top saddle.", "r²SCAN+rVV10": -0.56, "HSE06-D3(BJ)": -0.53, "rev-vdW-DF2": -0.6, "RPBE": -0.54}], "agreement": {"margin": 0.03, "all methods but RPBE": {"on_each_member's_sign": {"agree": 2, "disagree": 0}, "on_each_pair's_order": {"agree": 1, "disagree": 0}}, "all methods": {"on_each_member's_sign": {"agree": 2, "disagree": 0}, "on_each_pair's_order": {"agree": 1, "disagree": 0}}, "HSE06-D3(BJ) against r²SCAN+rVV10": {"on_each_member's_sign": {"agree": 2, "disagree": 0}, "on_each_pair's_order": {"agree": 1, "disagree": 0}, "mean_difference": 0.02, "mean_absolute_difference_as_percent_of_the_mean_size": 3.3, "mean_absolute_difference_in_changes_between_members_as_percent_of_their_mean_size": 20.0}, "rev-vdW-DF2 against r²SCAN+rVV10": {"on_each_member's_sign": {"agree": 2, "disagree": 0}, "on_each_pair's_order": {"agree": 1, "disagree": 0}, "mean_difference": -0.055, "mean_absolute_difference_as_percent_of_the_mean_size": 9.0, "mean_absolute_difference_in_changes_between_members_as_percent_of_their_mean_size": 30.0}, "RPBE against r²SCAN+rVV10": {"on_each_member's_sign": {"agree": 2, "disagree": 0}, "on_each_pair's_order": {"agree": 1, "disagree": 0}, "mean_difference": 0.0, "mean_absolute_difference_as_percent_of_the_mean_size": 3.3, "mean_absolute_difference_in_changes_between_members_as_percent_of_their_mean_size": 40.0}}}]}